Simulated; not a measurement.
{"film": "amorphous Ga–Zn oxide (Ga:Zn = 5:1)", "defect": "one H in an oxygen vacancy", "method": "Plane-wave PAW DFT in VASP 6.6.1, with the potentials In_d, Ga_d_GW, Zn, O and H, at 450 eV, in a periodic amorphous cell of about 72 metal atoms, made self-consistent at the one k-point (¼, ¼, ¼). Each run begins with a rough one in PBEsol, which in a charged cell gives a BRMIX warning, as it starts from neutral atoms. Every run is a single point at a structure that r²SCAN relaxed in our DFT code, in a cell that a learned potential had quenched. A defect's structure is a minimum from a search about one site. It needn't be the lowest there, nor its charge the stable one. The cell has one defect for about 100 O, and a uniform background cancels any charge. Its O are matched to the perfect film's by the least movement, which also names any vacant site, and a distance from the defect is from the nearest of that site and its H. r²SCAN and LAK are meta-GGAs, and HSE06 is a screened hybrid. A shift is a core electron's binding energy, as XPS sees it, less its element's mean in the perfect cell. An initial-state shift has no hole, and is that of the depth of r²SCAN's 1s level, for the metals too. A shift with the hole comes from the cost in total energy of taking an electron from one atom's O 1s, In 3d, Ga 2p or Zn 2p shell and out of the cell, while the valence electrons relax, without spin, and the atoms and the other core electrons are held. That cost less the 1s level's depth is set against its mean over eight O, or two atoms of that metal, drawn at random from the perfect cell, and the difference is added to the initial-state shift. A defect's cell is aligned with the perfect one on the levels of the half of the atoms that lie furthest from the defect. The atoms described are any hydroxyl's O, the nearest metal to any H on metal and, where electrons are trapped, the nearby metal or pair of metals whose spheres gain most s electrons in r²SCAN. Beside an H, those must also match the metals that hold the electrons in our DFT code. If that leaves no O or no metal, the most changed one is added, which is that within 4 Å whose 1s level the defect moves most, up or down. In, Ga and Zn count as bonded to O within 2.65, 2.35 and 2.5 Å, and to H within 2.45, 2.2 and 2.25, and H to O within 1.3.", "film's_making": "The film is modelled by 8 cubic, periodic and stoichiometric cells of 174 atoms, with no surface and no hydrogen of their own. A learned potential cooled each from a melt, at 10 K/ps from 1,900 to 700 K, at no pressure. r²SCAN relaxed the cells to zero pressure, though a cube keeps a shear stress of about 1 GPa, and aged them: it put a vacancy (neutral, and +2) or a proton at each O, or a hydride beside each metal atom, relaxed, undid that and relaxed again, and kept any form that was over 0.04 eV lower with no O–O or metal–metal bond. A wider search can still find lower ones. A sputtered or ALD film isn't made so, and its structure may differ.", "known_errors": "An initial-state shift can have the wrong sign beside a defect: in our first 450 or so defects, r²SCAN's hole added 0.4 to 1.0 eV at a hydroxyl, and took 0.3 to 1.0 eV from a metal with trapped electrons, 0.2 ± 0.1 from a hydride's metal and 0.1 ± 0.2 from an O beside a vacancy. Beside a charged defect that was alone, with no free carriers, the shifts would be roughly 0.2 eV higher for each positive charge and lower for each negative one, which can be 100% of them, and that isn't added. The few drawn atoms leave the zero of the shifts with a hole unsure by about 0.04 eV, or 8% of a shift of 0.5 eV. In five defects' cells, a cutoff of 600 eV or four k-points moved r²SCAN's shifts by at most 0.01 eV, or 2% of their mean size. Between gases, such shifts were within about 5% of those of PySCF with all electrons, though each metal had only two or three gases. No larger cell was tried, and no second code has repeated a film.", "lab_check": "Against hydroxyls' measured O 1s shifts in eight crystalline hydroxides and oxyhydroxides, r²SCAN's were 14% (0.16 eV) off on average, mostly too small, which passes our bar of 25%. LAK's and HSE06's were 12% off. In amorphous InGaZnO₄, ZnGa₂O₄ and ZnAl₂O₄, seven separations of O 1s from a metal's line, less the same in that metal's own oxide, were 92% (0.23 eV) off in r²SCAN, which misses that bar, though the sources themselves scatter by 0.1 to 0.3 eV. The shifts of metal–metal bonds in GaSe and InSe had the right sign and were 33% too small, but are too few for a test. No shift at a vacancy or a hydride was checked.", "series": "XPS shifts: single H atoms in oxygen vacancies in amorphous Ga–Zn oxide (Ga:Zn = 5:1)", "cell": {"name": "cell 7, site 72", "atoms_with_no_defect": "Ga60 Zn12 O102", "side_Å": 12.86, "film's_density_g/cm³": 5.2}, "charge": "−1", "hydrogen_is": "H on metal", "metals_about_the_vacant_site_in_the_perfect_film": "Ga3", "atoms_within_4_Å_of_the_defect_or_described_below,_by_their_numbers_in_this_cell,_xyz_in_Å": "the vacant site: -1.00 -2.50 -0.82; H 173: 0.00 0.00 0.00; Ga 28: -1.77 -1.72 -1.86; Ga 0: -1.22 -0.24 0.91; Ga 14: 0.56 -2.30 -1.30; O 167: -2.51 -0.91 -0.30; O 152: 0.11 1.98 -1.24; Ga 39: -1.84 -4.52 0.00; O 163: 1.38 -0.67 -1.87; O 149: -1.00 -4.89 -1.56; Ga 17: 0.14 0.58 -2.45; O 138: -0.20 -1.06 2.35; O 127: -1.26 -3.65 1.54; O 74: 1.33 -2.62 0.47; O 161: -3.42 -3.58 -0.04; O 130: 2.19 1.19 1.19; Ga 18: 1.83 2.09 -0.42; O 169: -2.01 1.21 1.68; O 84: -3.17 -2.53 -2.85; Zn 63: 1.46 -0.09 2.73; Ga 37: 0.29 -2.77 1.99; O 171: 1.61 -3.56 -2.14; O 99: -1.41 -0.19 -2.94; Ga 23: -3.83 -1.87 0.62; O 140: -0.53 -3.31 -3.92; Zn 61: 3.37 -0.47 -1.11; Ga 41: 0.61 -4.74 -3.21; Ga 22: -1.04 3.43 -1.15; O 112: 3.19 1.43 -1.45; Zn 62: -2.41 -3.77 -4.10; O 153: -3.01 -1.29 2.23; Ga 42: -1.70 2.97 1.99", "about_this_form": ["Its H is bonded as at charge +1, and metals nearby trap the two further electrons. Except in Ga-rich films with no In, such forms nearly always lie over their site's form at +1 in HSE06, even with the Fermi level at the conduction edge."], "atoms": [{"line": "O 1s of atom 167", "is": "the most changed O within 4 Å", "neighbours_(and_how_many_O_each_metal_has)": "Ga at 1.87 Å (5 O), Ga at 1.90 Å (3 O), Ga at 1.91 Å (3 O)", "from_the_defect_Å": 2.25, "in_the_perfect_film": "Ga at 1.87 Å (4 O), Ga at 1.89 Å (4 O), Ga at 1.98 Å (5 O)", "moved_from_there_Å": 0.41, "initial-state_shift_in_r²SCAN_eV": -0.49, "of_which_the_change_from_the_perfect_film_eV": -0.45, "shift_with_the_hole_eV": {"r²SCAN": -0.67, "LAK": -0.68, "HSE06": -0.69}}, {"line": "Ga 2p of atom 0", "is": "the nearest metal to an H on metal", "neighbours": "O at 1.82, 1.90 and 1.93 Å; H at 1.54 Å; nearest metal Zn at 3.05 Å", "from_the_defect_Å": 1.54, "in_the_perfect_film": "O at 1.80, 1.81, 1.87 and 1.94 Å; nearest metal Ga at 2.82 Å", "moved_from_there_Å": 0.4, "initial-state_shift_in_r²SCAN_eV": -0.58, "of_which_the_change_from_the_perfect_film_eV": -0.53, "shift_with_the_hole_eV": {"r²SCAN": -0.69, "LAK": -0.74, "HSE06": -0.75}}, {"line": "Ga 2p of atom 14", "is": "a metal with a share of the trapped electrons", "neighbours": "O at 1.84, 1.92 and 1.95 Å; nearest metal Ga at 2.47 Å", "from_the_defect_Å": 1.65, "in_the_perfect_film": "O at 1.81, 1.83, 1.84 and 1.86 Å; nearest metal Ga at 3.14 Å", "moved_from_there_Å": 0.45, "s_electrons_gained_in_r²SCAN": 0.1, "initial-state_shift_in_r²SCAN_eV": -0.45, "of_which_the_change_from_the_perfect_film_eV": 0.14, "shift_with_the_hole_eV": {"r²SCAN": -0.83, "LAK": -0.9, "HSE06": -0.9}}, {"line": "Ga 2p of atom 28", "is": "a metal with a share of the trapped electrons", "neighbours": "O at 1.90, 1.91 and 1.91 Å; nearest metal Ga at 2.47 Å", "from_the_defect_Å": 1.51, "in_the_perfect_film": "O at 1.84, 1.84, 1.86 and 1.89 Å; nearest metal Ga at 2.99 Å", "moved_from_there_Å": 0.43, "s_electrons_gained_in_r²SCAN": 0.09, "initial-state_shift_in_r²SCAN_eV": -0.35, "of_which_the_change_from_the_perfect_film_eV": -0.19, "shift_with_the_hole_eV": {"r²SCAN": -0.71, "LAK": -0.77, "HSE06": -0.77}}], "other_atoms_within_4_Å": {"columns": "the atom (and its neighbours), its distance from the defect in Å, its initial-state shift in r²SCAN, and the change in that from the perfect film, in eV", "rows": ["O 152 (Ga3) 2.33 0.39 -0.32", "Ga 39 (4 O, was 5 O) 2.34 0.04 0.18", "O 163 (Ga2Zn2, was Ga2Zn) 2.42 -0.43 -0.15", "O 149 (Ga3) 2.51 -0.33 0.19", "Ga 17 (4 O) 2.52 -0.34 -0.37", "O 138 (Ga2Zn) 2.58 -0.30 -0.06", "O 127 (Ga3, was Ga4) 2.64 0.04 0.08", "O 74 (Ga3) 2.67 0.05 0.23", "O 161 (Ga3) 2.76 -0.17 0.00", "O 130 (Ga2Zn) 2.76 0.00 -0.15", "Ga 18 (4 O) 2.81 -0.28 -0.04", "O 169 (Ga2Zn) 2.89 -0.50 -0.07", "O 84 (Ga2Zn) 2.97 -0.25 -0.19", "Zn 63 (5 O, was 4 O) 3.09 0.01 -0.03", "Ga 37 (4 O, was 5 O) 3.11 -0.06 -0.12", "O 171 (Ga3) 3.12 -0.84 -0.13", "O 99 (Ga2Zn) 3.16 -0.32 -0.42", "Ga 23 (5 O) 3.24 -0.14 -0.23", "O 140 (Ga2Zn) 3.24 -0.63 -0.08", "Zn 61 (4 O) 3.58 -0.20 0.07", "Ga 41 (6 O) 3.66 -0.64 -0.05", "Ga 22 (4 O) 3.76 0.22 -0.13", "O 112 (GaZn2) 3.78 -0.46 -0.03", "Zn 62 (4 O) 3.79 -0.22 0.01", "O 153 (Ga2Zn, was Ga3Zn) 3.84 -0.14 -0.30", "Ga 42 (4 O) 3.96 -0.42 -0.11"]}, "initial-state_shifts_in_r²SCAN_of_the_cell's_101_O": {"mean_change_from_the_perfect_film_of_the_16_within_4_Å_eV": -0.12, "greatest_eV": {"here": 0.91, "at_the_same_sites_in_the_perfect_film": 0.88}, "number_over_+0.8_eV": {"here": 2, "at_the_same_sites_in_the_perfect_film": 3}}, "rough_addition_to_the_shifts_beside_the_defect_if_it_were_alone,_with_no_background_or_free_carriers,_as_a_point_charge_in_the_film's_calculated_static_permittivity_eV": -0.24, "mean_seconds_for_one_hole_on_16_vCPUs,_with_the_last_two_starting_from_r²SCAN's_orbitals": {"the start in PBEsol": 302, "r²SCAN": 434, "LAK": 396, "HSE06": 3421}, "run_times": ["r²SCAN ground state, with core levels and field gradients, in VASP, 2 runs (174 atoms): 826 to 850 s each on 16 vCPUs (AMD EPYC).", "single points with a core hole in r²SCAN, then LAK, then HSE06, in VASP, 4 runs (174 atoms): 3,699 to 5,437 s each on 16 vCPUs (AMD EPYC, Intel Xeon).", "LAK ground state, with core levels and field gradients, in VASP (174 atoms): 806 s on 16 vCPUs (AMD EPYC).", "HSE06 ground state, with core levels and field gradients, in VASP (174 atoms): 4,876 s on 16 vCPUs (AMD EPYC)."]}